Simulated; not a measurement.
{"material": "Ag(111) on CoSi(001) (FeSi structure)", "family": "metal films on silicides and a germanide", "design": {"metal": "Ag(111)", "substrate": "CoSi(001)"}, "interface": "Ag(111) on CoSi(001) (FeSi structure)", "metal_structure": "fcc", "model": "A clean film on a clean face, at 0 K. It is strained to a common cell with at least six of its atoms to a layer, and never to a smaller one or a multiple of that, even where the two lattices match, so it usually meets the face at many different sites. The work of adhesion is the work to part them, or twice the metal's surface energy if that is less. The contact angle follows from it by the Young–Dupré equation.", "method": "r²SCAN+rVV10 with PAW at 450 eV, in the DFT code. The learned potential PET-MAD searched for the face's reconstruction and the film's placing, and DFT relaxed the lowest that it found, with the ceramic's lower half held and the film's outer layers rigid. There is no dipole correction. Each material's crystal and surface energy, and an insulator's band edges, were calculated once beforehand, and aren't among this design's timed runs.", "check_against_measurements": {"summary": "No measurement of wetting was found for these crystals, so the values are unchecked. On insulating oxides and halides, the same method's changes were 0.73 J/m² off, against 0.84 for predicting none.", "properties": {}}, "caution": "Some of these results are doubtful; see the notes after them.", "work_of_adhesion_J_per_m2": 2.21, "work_to_part_J_per_m2": 2.21, "work_to_part_before_sides_relax_J_per_m2": 2.31, "work_to_part_by_PET_MAD_J_per_m2": 1.73, "given_back_as_sides_relax_J_per_m2": {"film": 0.08, "ceramic": 0.02}, "contact_angle_degrees": 38, "metal_surface_energy_J_per_m2": 1.24, "ceramic_surface_energy_mean_of_both_faces_J_per_m2": 2.4, "first_layer_above_highest_ceramic_atom_angstrom": 2.12, "first_layer_to_nearest_ceramic_atom": {"Ag–Co": {"least_angstrom": 2.49, "mean_angstrom": 2.77, "film_atoms": 15, "film_atoms_near_the_least": 10, "near_means_within_angstrom": 0.35}, "Ag–Si": {"least_angstrom": 2.46, "mean_angstrom": 2.75, "film_atoms": 15, "film_atoms_near_the_least": 9, "near_means_within_angstrom": 0.35}}, "in_the_top_angstrom_of_a_cell_of_the_bare_face": "2 Si and 2 Co", "area_angstrom2": 114.9, "film_principal_strains": [0.052, 0.0123], "angle_as_laid_between_film_shortest_in_plane_bond_and_face_shortest_repeat_degrees": 0.0, "k_mesh": [3, 2, 1], "crystals": ["CoSi is indexed in P213, with a = 4.376 Å, as DFT relaxed it. It started from the Crystallography Open Database's entry 1010036, which PET-MAD relaxed first."], "structure_relaxed_by_PET_MAD": {"cell_angstrom": [[-8.751, 0.0, 0.0], [-4.376, -13.127, 0.0], [0.0, 0.0, 27.509]], "elements": ["Co", "Co", "Co", "Co", "Co", "Co", "Si", "Si", "Si", "Si", "Si", "Si", "Si", "Si", "Si", "Si", "Si", "Si", "Co", "Co", "Co", "Co", "Co", "Co", "Co", "Co", "Co", "Co", "Co", "Co", "Si", "Si", "Si", "Si", "Si", "Si", "Si", "Si", "Si", "Si", "Si", "Si", "Co", "Co", "Co", "Co", "Co", "Co", "Co", "Co", "Co", "Co", "Co", "Co", "Si", "Si", "Si", "Si", "Si", "Si", "Si", "Si", "Si", "Si", "Si", "Si", "Co", "Co", "Co", "Co", "Co", "Co", "Co", "Co", "Co", "Co", "Co", "Co", "Si", "Si", "Si", "Si", "Si", "Si", "Si", "Si", "Si", "Si", "Si", "Si", "Co", "Co", "Co", "Co", "Co", "Co", "Ag", "Ag", "Ag", "Ag", "Ag", "Ag", "Ag", "Ag", "Ag", "Ag", "Ag", "Ag", "Ag", "Ag", "Ag", "Ag", "Ag", "Ag", "Ag", "Ag", "Ag", "Ag", "Ag", "Ag", "Ag", "Ag", "Ag", "Ag", "Ag", "Ag", "Ag", "Ag", "Ag", "Ag", "Ag", "Ag", "Ag", "Ag", "Ag", "Ag", "Ag", "Ag", "Ag", "Ag", "Ag", "Ag", "Ag", "Ag", "Ag", "Ag", "Ag", "Ag", "Ag", "Ag", "Ag", "Ag", "Ag", "Ag", "Ag", "Ag"], "positions_angstrom": [[-4.87, -6.143, 5.547], [-4.87, -1.768, 5.547], [-9.245, -6.143, 5.547], [-9.245, -1.768, 5.547], [-4.87, -10.519, 5.547], [-9.245, -10.519, 5.547], [-7.066, -6.951, 5.5], [-7.066, -2.575, 5.5], [-2.69, -6.951, 5.5], [-2.69, -2.575, 5.5], [-7.066, -11.327, 5.5], [-11.442, -11.327, 5.5], [-4.805, -8.336, 6.126], [-4.805, -3.96, 6.126], [-9.181, -8.336, 6.126], [-9.181, -3.96, 6.126], [-4.805, -12.711, 6.126], [-9.181, -12.711, 6.126], [-7.03, -4.8, 6.346], [-7.03, -0.424, 6.346], [-2.654, -4.8, 6.346], [-2.654, -0.424, 6.346], [-7.03, -9.175, 6.346], [-11.406, -9.175, 6.346], [-6.125, -7.036, 7.622], [-6.125, -2.66, 7.622], [-10.5, -7.036, 7.622], [-1.749, -2.66, 7.622], [-6.125, -11.412, 7.622], [-10.5, -11.412, 7.622], [-8.351, -6.16, 7.635], [-8.351, -1.785, 7.635], [-3.975, -6.16, 7.635], [-3.975, -1.785, 7.635], [-8.351, -10.536, 7.635], [-3.975, -10.536, 7.635], [-6.154, -4.786, 8.458], [-6.154, -0.41, 8.458], [-1.778, -4.786, 8.458], [-1.778, -0.41, 8.458], [-6.154, -9.161, 8.458], [-10.529, -9.161, 8.458], [-8.296, -8.296, 8.503], [-8.296, -3.92, 8.503], [-3.92, -8.296, 8.503], [-3.92, -3.92, 8.503], [-8.296, -12.671, 8.503], [-12.671, -12.671, 8.503], [-4.838, -6.103, 9.768], [-4.838, -1.732, 9.765], [-9.216, -6.099, 9.763], [-9.215, -1.73, 9.76], [-4.838, -10.479, 9.769], [-9.215, -10.478, 9.765], [-6.979, -6.985, 9.833], [-6.974, -2.614, 9.834], [-2.61, -6.982, 9.84], [-2.606, -2.615, 9.838], [-6.98, -11.361, 9.841], [-11.356, -11.358, 9.844], [-4.764, -8.355, 10.676], [-4.771, -3.984, 10.678], [-9.149, -8.344, 10.642], [-9.158, -3.972, 10.644], [-4.778, -12.722, 10.648], [-9.148, -12.72, 10.653], [-7.012, -4.86, 10.673], [-7.003, -0.484, 10.669], [-2.645, -4.865, 10.699], [-2.637, -0.488, 10.675], [-7.014, -9.241, 10.675], [-11.392, -9.24, 10.695], [-6.093, -7.006, 11.932], [-6.098, -2.633, 11.947], [-10.468, -7.0, 11.936], [-1.732, -2.632, 11.948], [-6.101, -11.382, 11.957], [-10.47, -11.38, 11.957], [-8.326, -6.128, 12.166], [-8.334, -1.776, 12.086], [-3.948, -6.165, 12.197], [-3.955, -1.789, 12.118], [-8.324, -10.524, 12.184], [-3.953, -10.546, 12.178], [-6.112, -4.808, 12.833], [-6.064, -0.416, 12.81], [-1.673, -4.802, 12.817], [-1.723, -0.414, 12.812], [-6.123, -9.148, 12.814], [-10.412, -9.15, 12.797], [-8.268, -8.301, 12.754], [-8.265, -3.916, 12.746], [-3.891, -8.372, 12.842], [-3.895, -3.959, 12.836], [-8.272, -12.714, 12.776], [-12.643, -12.746, 12.755], [-15.492, -7.034, 14.711], [-9.744, -7.05, 14.729], [-16.973, -9.706, 14.993], [-12.608, -6.87, 15.016], [-11.207, -9.629, 15.09], [-9.755, -12.222, 14.952], [-13.998, -9.615, 15.085], [-12.608, -12.238, 15.203], [-11.204, -15.032, 14.759], [-15.461, -12.203, 14.939], [-14.008, -15.023, 14.754], [-8.231, -4.551, 15.185], [-16.964, -14.83, 14.804], [-11.155, -4.342, 15.141], [-14.051, -4.335, 15.143], [-15.498, -5.353, 17.372], [-9.71, -5.357, 17.372], [-8.23, -7.895, 17.211], [-12.603, -5.285, 17.399], [-11.137, -7.892, 17.323], [-9.685, -10.56, 17.329], [-14.075, -7.887, 17.32], [-12.605, -10.536, 17.412], [-11.119, -13.222, 17.333], [-15.518, -10.558, 17.329], [-14.091, -13.224, 17.329], [-12.604, -15.779, 17.275], [-16.977, -13.151, 17.256], [-15.524, -15.734, 17.314], [-18.433, -15.728, 17.312], [-6.768, -3.594, 19.656], [-9.685, -3.594, 19.656], [-8.226, -6.219, 19.656], [-12.602, -3.594, 19.656], [-11.143, -6.219, 19.656], [-9.685, -8.844, 19.656], [-14.06, -6.219, 19.656], [-12.602, -8.844, 19.656], [-11.143, -11.47, 19.656], [-15.519, -8.844, 19.656], [-14.06, -11.47, 19.656], [-12.602, -14.095, 19.656], [-16.977, -11.47, 19.656], [-15.519, -14.095, 19.656], [-18.436, -14.095, 19.656], [-15.519, -7.094, 22.009], [-9.685, -7.094, 22.009], [-16.977, -9.72, 22.009], [-12.602, -7.094, 22.009], [-11.143, -9.72, 22.009], [-9.685, -12.345, 22.009], [-14.06, -9.72, 22.009], [-12.602, -12.345, 22.009], [-11.143, -14.97, 22.009], [-15.519, -12.345, 22.009], [-14.06, -14.97, 22.009], [-8.226, -4.469, 22.009], [-16.977, -14.97, 22.009], [-11.143, -4.469, 22.009], [-14.06, -4.469, 22.009]]}, "structure_relaxed_by_DFT": {"cell_angstrom": [[-8.751, 0.0, 0.0], [-4.376, -13.127, 0.0], [0.0, 0.0, 27.509]], "elements": ["Co", "Co", "Co", "Co", "Co", "Co", "Si", "Si", "Si", "Si", "Si", "Si", "Si", "Si", "Si", "Si", "Si", "Si", "Co", "Co", "Co", "Co", "Co", "Co", "Co", "Co", "Co", "Co", "Co", "Co", "Si", "Si", "Si", "Si", "Si", "Si", "Si", "Si", "Si", "Si", "Si", "Si", "Co", "Co", "Co", "Co", "Co", "Co", "Co", "Co", "Co", "Co", "Co", "Co", "Si", "Si", "Si", "Si", "Si", "Si", "Si", "Si", "Si", "Si", "Si", "Si", "Co", "Co", "Co", "Co", "Co", "Co", "Co", "Co", "Co", "Co", "Co", "Co", "Si", "Si", "Si", "Si", "Si", "Si", "Si", "Si", "Si", "Si", "Si", "Si", "Co", "Co", "Co", "Co", "Co", "Co", "Ag", "Ag", "Ag", "Ag", "Ag", "Ag", "Ag", "Ag", "Ag", "Ag", "Ag", "Ag", "Ag", "Ag", "Ag", "Ag", "Ag", "Ag", "Ag", "Ag", "Ag", "Ag", "Ag", "Ag", "Ag", "Ag", "Ag", "Ag", "Ag", "Ag", "Ag", "Ag", "Ag", "Ag", "Ag", "Ag", "Ag", "Ag", "Ag", "Ag", "Ag", "Ag", "Ag", "Ag", "Ag", "Ag", "Ag", "Ag", "Ag", "Ag", "Ag", "Ag", "Ag", "Ag", "Ag", "Ag", "Ag", "Ag", "Ag", "Ag"], "positions_angstrom": [[-4.87, -6.143, 5.547], [-4.87, -1.768, 5.547], [-9.245, -6.143, 5.547], [-9.245, -1.768, 5.547], [-4.87, -10.519, 5.547], [-9.245, -10.519, 5.547], [-7.066, -6.951, 5.5], [-7.066, -2.575, 5.5], [-2.69, -6.951, 5.5], [-2.69, -2.575, 5.5], [-7.066, -11.327, 5.5], [-11.442, -11.327, 5.5], [-4.805, -8.336, 6.126], [-4.805, -3.96, 6.126], [-9.181, -8.336, 6.126], [-9.181, -3.96, 6.126], [-4.805, -12.711, 6.126], [-9.181, -12.711, 6.126], [-7.03, -4.8, 6.346], [-7.03, -0.424, 6.346], [-2.654, -4.8, 6.346], [-2.654, -0.424, 6.346], [-7.03, -9.175, 6.346], [-11.406, -9.175, 6.346], [-6.125, -7.036, 7.622], [-6.125, -2.66, 7.622], [-10.5, -7.036, 7.622], [-1.749, -2.66, 7.622], [-6.125, -11.412, 7.622], [-10.5, -11.412, 7.622], [-8.351, -6.16, 7.635], [-8.351, -1.785, 7.635], [-3.975, -6.16, 7.635], [-3.975, -1.785, 7.635], [-8.351, -10.536, 7.635], [-3.975, -10.536, 7.635], [-6.154, -4.786, 8.458], [-6.154, -0.41, 8.458], [-1.778, -4.786, 8.458], [-1.778, -0.41, 8.458], [-6.154, -9.161, 8.458], [-10.529, -9.161, 8.458], [-8.296, -8.296, 8.503], [-8.296, -3.92, 8.503], [-3.92, -8.296, 8.503], [-3.92, -3.92, 8.503], [-8.296, -12.671, 8.503], [-12.671, -12.671, 8.503], [-4.833, -6.108, 9.79], [-4.835, -1.735, 9.783], [-9.214, -6.101, 9.781], [-9.216, -1.733, 9.776], [-4.836, -10.485, 9.788], [-9.213, -10.48, 9.785], [-6.981, -6.982, 9.842], [-6.977, -2.61, 9.842], [-2.611, -6.981, 9.85], [-2.608, -2.611, 9.848], [-6.982, -11.359, 9.848], [-11.356, -11.358, 9.852], [-4.764, -8.359, 10.678], [-4.769, -3.984, 10.68], [-9.15, -8.34, 10.646], [-9.161, -3.966, 10.642], [-4.781, -12.728, 10.652], [-9.148, -12.723, 10.659], [-7.006, -4.85, 10.668], [-6.997, -0.476, 10.668], [-2.637, -4.853, 10.698], [-2.631, -0.478, 10.678], [-7.009, -9.228, 10.674], [-11.382, -9.23, 10.698], [-6.084, -7.0, 11.943], [-6.09, -2.627, 11.952], [-10.469, -6.995, 11.954], [-1.727, -2.624, 11.963], [-6.1, -11.376, 11.962], [-10.463, -11.372, 11.963], [-8.321, -6.127, 12.159], [-8.328, -1.771, 12.098], [-3.948, -6.17, 12.167], [-3.95, -1.792, 12.108], [-8.321, -10.527, 12.159], [-3.952, -10.55, 12.148], [-6.097, -4.808, 12.806], [-6.042, -0.419, 12.795], [-1.643, -4.795, 12.799], [-1.697, -0.408, 12.806], [-6.11, -9.145, 12.804], [-10.384, -9.142, 12.798], [-8.245, -8.295, 12.745], [-8.242, -3.911, 12.727], [-3.863, -8.38, 12.833], [-3.873, -3.963, 12.837], [-8.25, -12.721, 12.776], [-12.613, -12.74, 12.748], [-15.497, -7.027, 14.751], [-9.724, -7.097, 14.775], [-16.971, -9.735, 14.976], [-12.603, -6.868, 14.968], [-11.223, -9.655, 15.052], [-9.76, -12.226, 14.921], [-14.011, -9.599, 15.066], [-12.624, -12.208, 15.176], [-11.205, -14.972, 14.802], [-15.46, -12.206, 14.93], [-14.022, -15.004, 14.801], [-8.24, -4.531, 15.158], [-16.952, -14.864, 14.812], [-11.154, -4.347, 15.102], [-14.067, -4.311, 15.095], [-15.489, -5.374, 17.284], [-9.718, -5.39, 17.289], [-8.224, -7.908, 17.155], [-12.608, -5.285, 17.304], [-11.139, -7.898, 17.237], [-9.692, -10.57, 17.26], [-14.07, -7.875, 17.245], [-12.609, -10.533, 17.343], [-11.12, -13.236, 17.251], [-15.508, -10.567, 17.267], [-14.095, -13.245, 17.256], [-12.602, -15.795, 17.229], [-16.98, -13.159, 17.175], [-15.522, -15.741, 17.242], [-18.428, -15.725, 17.24], [-6.77, -3.593, 19.528], [-9.687, -3.593, 19.528], [-8.228, -6.219, 19.528], [-12.604, -3.593, 19.528], [-11.145, -6.219, 19.528], [-9.687, -8.844, 19.528], [-14.062, -6.219, 19.528], [-12.604, -8.844, 19.528], [-11.145, -11.47, 19.528], [-15.521, -8.844, 19.528], [-14.062, -11.47, 19.528], [-12.604, -14.095, 19.528], [-16.98, -11.47, 19.528], [-15.521, -14.095, 19.528], [-18.438, -14.095, 19.528], [-15.521, -7.094, 21.88], [-9.687, -7.094, 21.88], [-16.98, -9.719, 21.88], [-12.604, -7.094, 21.88], [-11.145, -9.719, 21.88], [-9.687, -12.345, 21.88], [-14.062, -9.719, 21.88], [-12.604, -12.345, 21.88], [-11.145, -14.97, 21.88], [-15.521, -12.345, 21.88], [-14.062, -14.97, 21.88], [-8.228, -4.468, 21.88], [-16.98, -14.97, 21.88], [-11.145, -4.468, 21.88], [-14.062, -4.468, 21.88]]}, "notes_on_the_results": {"known_limit": "The work to part is the strained film's, while the metal's surface energy is the unstrained one. The contact angle, the cap on the work of adhesion and any interface energy therefore mix the two, and may be biased where the strain changes the film's area by over 5%, as it does in this cell. The size of that bias wasn't calculated. "}, "run_times": ["search of a film's placings with PET-MAD (156 atoms): 102 s on 16 vCPUs (AMD EPYC).", "r²SCAN+rVV10 relaxation of a slab, 5 runs (60 to 156 atoms): 94 to 484 s each on 16 vCPUs (AMD EPYC, Intel Xeon)."]}